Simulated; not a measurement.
{"formula": "C15H14FNO2", "space_group": "C2", "property": "spin–orbit splittings at the band edges", "method": {"name": "r²SCAN with spin–orbit coupling", "program": "dft", "known_error": "In our tests on 11 semiconductors with no atom heavier than tellurium, r²SCAN's split-off energies were typically 5% under the measured ones (in Carrier and Wei, arXiv:cond-mat/0403409), while its gaps are usually too narrow, and its spin splittings have had only one test against measurement (Sakano et al., arXiv:1205.3005)."}, "notes": ["The bands, and so the gap, were made self-consistent with spin–orbit coupling, with no atom moved.", "Coordinates of k are in the reciprocal axes of the conventional cell.", "The remaining notes are on the crystal's structure and ground state.", "In a crystal of molecules, the gap in r²SCAN+rVV10 was typically 35 to 45% narrower than by G₀W₀ in our tests."], "structure": {"cell": {"a": 19.687, "b": 5.386, "c": 12.637, "beta": 116.29}, "sites": [["C", "4c", 0.017, 0, 0.2757], ["C", "4c", 0.04, 0.049, 0.3959], ["C", "4c", 0.0342, 0.1669, 0.8138], ["C", "4c", 0.0454, 0.7906, 0.2415], ["C", "4c", 0.0902, 0.8917, 0.4807], ["C", "4c", 0.1009, 0.6426, 0.3292], ["C", "4c", 0.1119, 0.2903, 0.0093], ["C", "4c", 0.1212, 0.6901, 0.4474], ["C", "4c", 0.1793, 0.4669, 0.7464], ["C", "4c", 0.1771, 0.6852, 0.8023], ["C", "4c", 0.1858, 0.1688, 0.0907], ["C", "4c", 0.1863, 0.9437, 0.146], ["C", "4c", 0.193, 0.3282, 0.3755], ["C", "4c", 0.2461, 0.3415, 0.7716], ["C", "4c", 0.2545, 0.2845, 0.1152], ["H", "4c", 0.0163, 0.8622, 0.919], ["H", "4c", 0.0178, 0.2116, 0.4204], ["H", "4c", 0.0486, 0.3407, 0.7836], ["H", "4c", 0.084, 0.3593, 0.0621], ["H", "4c", 0.1064, 0.9249, 0.5733], ["H", "4c", 0.1226, 0.4515, 0.9657], ["H", "4c", 0.1233, 0.775, 0.7814], ["H", "4c", 0.1335, 0.849, 0.1263], ["H", "4c", 0.1611, 0.5695, 0.5146], ["H", "4c", 0.1751, 0.2163, 0.4309], ["H", "4c", 0.2137, 0.2075, 0.3274], ["H", "4c", 0.2378, 0.4563, 0.431], ["H", "4c", 0.2451, 0.1687, 0.7271], ["H", "4c", 0.2549, 0.4557, 0.0703], ["O", "4c", 0.0226, 0.7305, 0.1281], ["O", "4c", 0.1306, 0.4597, 0.2885], ["N", "4c", 0.0613, 0.1147, 0.9239], ["F", "4c", 0.1136, 0.3713, 0.6635]], "relaxed_in": "r²SCAN+rVV10", "starting_structure": "a measured one from the Crystallography Open Database"}, "values": {"r²SCAN_gap_without_the_coupling_eV": 2.74, "r²SCAN_gap_with_the_coupling_eV": 2.74, "valence_top_at": "near k = (0.08, 0.5, 0)", "conduction_bottom_at": "zone-boundary point k = (1, 0, 0)", "valence_spin_splitting_meV": 0, "valence_spin_splitting_coefficient_α_eV_Å": "under 0.05", "conduction_spin_splitting_meV": 0, "conduction_spin_splitting_coefficient_α_eV_Å": "under 0.05"}, "ground_state": {"method": "r²SCAN+rVV10", "program": "dft", "energy_above_hull_meV_per_atom": 245, "magnetic_order": "none"}, "notes_on_the_results": {"notes": ["Without the coupling, neither edge is a threefold level that lies clear of the other bands, so no split-off energy is given.", "Spins at the valence edge: the band's two branches lie within 1 meV of each other. Near the zone-boundary point k = (0.5, 0.5, 0) they have no splitting that is linear in k, or one with a coefficient under 0.05 eV Å.", "Spins at the conduction edge: the band's two branches lie within 1 meV of each other. Near the zone-boundary point k = (1, 0, 0) they have no splitting that is linear in k, or one with a coefficient under 0.05 eV Å.", "The remaining notes are on the crystal's structure and ground state.", "Its volume ends 8% smaller than in the measured structure from which it began. The calculation leaves out thermal and zero-point expansion."]}, "run_times": {"this_property": ["r²SCAN single point, 2 runs (66 atoms): 8 s (24 k-points) and 23 s (81 k-points) on 16 vCPUs (AMD EPYC).", "r²SCAN single point with band energies, 3 runs (66 atoms, 24 k-points): from 12 s (bands at 15 k-points) to 42 s (bands at 63 k-points) on 16 vCPUs (AMD EPYC), summing to 88 s.", "r²SCAN+SOC single point with band energies (66 atoms, 24 k-points, with a search for the band edges over many further k-points): 2.0 min on 16 vCPUs (AMD EPYC).", "Together these used 63 vCPU-minutes."]}}